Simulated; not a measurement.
{"formula": "BaCo2(AsO4)2", "space_group": "P-1", "property": "refractive index and optical absorption", "method": {"name": "r²SCAN+U by independent particles, moved to HSE06's gap, without excitons, local fields, phonons or spin–orbit coupling", "program": "dft", "known_error": "We have no test on magnets, and in our tests on 54 other crystals with direct gaps over 1.2 eV, it missed the refractive index measured below the gap by 3% on average."}, "notes": ["In a magnet one shift for all transitions is crude, and those within an ion's own shell, which colour many such crystals, are missing.", "The onsets share the error of HSE06's gap. In our tests on 44 magnetic insulators of 3d metals, HSE06 missed the measured gap, mostly an edge of absorption, by 0.7 eV on average, and was usually too wide.", "The remaining notes are on the crystal's structure and ground state.", "In our tests on oxides, the gap in r²SCAN with a U missed measured ones by 0.5 eV on average, and was about as often too wide as too narrow.", "r²SCAN+U can choose the wrong magnetic order, or give one to a crystal that really has none."], "caution": "The crystal's structure or ground state is in some doubt; see the notes after the results.", "structure": {"cell": {"a": 5.393, "b": 5.602, "c": 6.804, "alpha": 76.73, "beta": 83.56, "gamma": 62.89}, "sites": [["Ba", "1a", 0, 0, 0], ["Co", "2i", 0.3098, 0.236, 0.3372], ["As", "2i", 0.3492, 0.3974, 0.7642], ["O", "2i", 0.0802, 0.7074, 0.6915], ["O", "2i", 0.3277, 0.2762, 0.0112], ["O", "2i", 0.3457, 0.585, 0.2864], ["O", "2i", 0.3542, 0.1538, 0.6453]], "relaxed_in": "r²SCAN+U (U = 2.3 eV on Co)", "starting_structure": "a calculated one from the Open Quantum Materials Database"}, "values": {"refractive_index_at_long_wavelengths": 1.82, "electronic_permittivity": 3.3, "refractive_index_at_589_nm": 1.84, "refractive_index_at_589_nm_by_polarisation": {"at 48° from a": 1.83, "at 21° from b": 1.84, "at 53° from c": 1.86}, "birefringence_at_long_wavelengths": 0.026, "birefringence_at_589_nm": 0.028, "abbe_number": 40, "onset_of_direct_absorption_at_1_per_μm_eV": 4.54, "onset_above_band_gap_eV": 0.42, "onset_of_direct_absorption_at_10_per_μm_eV": 5.53, "direct_absorption_at_589_nm_per_μm": 0, "efficiency_of_an_ideal_solar_cell_0.5_μm_thick_by_direct_absorption_percent": 0.0}, "ground_state": {"method": "r²SCAN+U", "program": "dft", "energy_above_hull_meV_per_atom": 72, "magnetic_order": "antiferromagnetic"}, "notes_on_the_results": {"notes": ["Every transition is moved up by 0.92 eV, which makes the least direct gap 4.12 eV, as in HSE06. That is also its band gap, to within 0.02 eV.", "The transition across r²SCAN+U's least direct gap is forbidden or nearly so: its Kane energy 2|p|²/m is under 0.01 eV. The first transition at that point whose mean Kane energy is 1 eV or more lies 1.05 eV higher.", "Direct absorption that is under 1 per μm, but can still matter in a thick piece, begins at the least direct gap of 4.12 eV.", "Some polarisation reaches 1 per μm at 4.42 eV, and at 4.67 eV all of them do, a spread of 0.25 eV. The first polarisation lies at 54° from b and the last at 38° from a, 84° apart.", "The remaining notes are on the crystal's structure and ground state.", "The crystal lies 72 meV per atom above another structure of this formula, a measured one (COD 2219457) in space group R-3."]}, "run_times": {"this_property": ["HSE06 single point with band energies (26 atoms, 16 k-points, bands at 5 k-points, spin-polarised): 82 s on 16 vCPUs (Intel Xeon).", "r²SCAN+U single point with independent-particle optics (26 atoms, 140 k-points, 70-point k-mesh for the optics, 229 bands, k·p interpolation between the k-points, spin-polarised): 96 s on 16 vCPUs (AMD EPYC).", "r²SCAN+U single point with independent-particle optics (26 atoms, 140 k-points, 1 k-point for the optics, 71 empty bands, spin-polarised): 67 s on 16 vCPUs (AMD EPYC).", "Together these used 65 vCPU-minutes."]}}